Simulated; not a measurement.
{"formula": "Co4InS8", "space_group": "F-43m", "property": "orbital make-up of the electronic states", "method": {"name": "r²SCAN, with Löwdin's projections of the states", "program": "our DFT code", "known_error": "In our tests on 61 crystals, our DFT code and VASP agreed within 0.05 eV on a centre and 1 point on a share nine times in ten, but another choice of orbitals often changes a share by 10 to 60% of itself, and typically moves a centre by 0.1 eV, or by 0.3 for an early metal's d and 0.7 for a metal's p."}, "notes": ["Our DFT code projects the states on free atoms' orbitals, made orthogonal by Löwdin's method, and our own script averages over energy, so counts and shares are approximate.", "A shell's centre is the mean energy of the middle 80% of its filled states, over all its element's atoms, and its marks are the means around their 10% and 90% points. Its count includes its share of the bonds, so a formally empty shell has one too.", "Energies are from the Fermi level, and states are counted down to −12 eV, or −17 for In 5s, In 5p and S 3p. A shell may have gaps between its marks, so its centre is a mean and needn't be a level. Weight in a distant band can pull a mark far out, and the centre too.", "Densities of states are of both spins, and are converged to about 5%, except beside narrow peaks and in dips. Those at the Fermi level are averaged over about 0.1 eV, so beside a steep edge they take in its tail.", "The rest of the states lies in shells that aren't named, such as most elements' outer s, or in no orbital, as between the atoms. Most metals' empty p shells aren't projected on, so their neighbours' counts and shares take in part of that weight.", "These states are calculated without spin–orbit coupling, which would split In 5p."], "caution": "The crystal's structure or ground state is in some doubt; see the notes after the results.", "values": {"filled_shells": {"Co 3d": {"electrons_per_atom": 7.6, "centre_eV": -1.59, "lower_mark_eV": -4.0, "upper_mark_eV": -0.4}, "In 5s": {"electrons_per_atom": 1.0, "centre_eV": -7.16, "lower_mark_eV": -13.8, "upper_mark_eV": -2.2}, "In 5p": {"electrons_per_atom": 1.6, "centre_eV": null, "lower_mark_eV": null, "upper_mark_eV": -1.1}, "S 3p": {"electrons_per_atom": 4.5, "centre_eV": -3.43, "lower_mark_eV": -5.8, "upper_mark_eV": -0.7}}, "states_at_the_fermi_level_per_eV_per_atom": 0.84, "mean_states_per_eV_per_atom_in_ranges_from_the_fermi_level": {"−1.5 to 0 eV": 1.32, "−0.3 to 0 eV": 0.92, "0 to 0.3 eV": 0.26, "0 to 1.5 eV": 0.15}, "shares_at_the_fermi_level_percent": {"S 3p": 56, "Co 3d": 40, "the rest": 3}, "states_at_the_fermi_level_per_eV_per_atom_of_its_element": {"Co 3d": 1.1, "In 5s": 0.002, "In 5p": 0.053, "S 3p": 0.77}}, "structure": {"cell": {"a": 9.714}, "sites": [["Co", "16e", 0.3791, 0.3791, 0.3791], ["In", "4a", 0, 0, 0], ["S", "16e", 0.1437, 0.1437, 0.1437], ["S", "16e", 0.6083, 0.6083, 0.6083]], "relaxed_in": "r²SCAN", "starting_structure": "a calculated one from the Alexandria database"}, "ground_state": {"method": "r²SCAN", "program": "our DFT code", "energy_above_hull_meV_per_atom": 78, "magnetic_order": "ferromagnetic", "kind_of_order_is_decided_in_this_method": false}, "notes_on_the_results": {"notes": ["Part of In 5p lies far down, among the s bands, which pull its lower mark down to −14.0 eV, and can pull its centre too, which comes out at −6.77 eV, so neither is given as a value.", "Within 1.5 eV of the Fermi level the density of states, per eV and atom and averaged over about 0.1 eV, is highest (2.41) at −0.95 eV. It stays above half of that from −1.13 to −0.43 eV. Unaveraged, it is under 0.002, as in a gap or a very light band, from about +0.13 to +0.88 eV.", "The remaining notes are on the crystal's structure and ground state.", "The magnetic order is undecided, since the lowest states are too close to rank with confidence. DFT often gives a metal weak moments that the real one lacks, so this one's may not be real.", "The ground state's Fermi level lies less than 0.1 eV below a gap of about 0.8 eV, with 1 hole between them for every 13 atoms."]}, "run_times": {"this_property": ["Our DFT code, r²SCAN single point with density of states (13 atoms, 7×7×7 k-mesh, 12×12×12 k-mesh for the density of states, spin-polarised): 93 s on 16 vCPUs (Intel Xeon)."]}}